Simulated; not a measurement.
{"formula": "Cs4Np3O10", "space_group": "I4/mmm", "property": "electric field gradients and quadrupole couplings", "method": {"name": "r²SCAN+U (U = 1 eV on Np)", "program": "dft", "known_error": "In our tests on 74 crystals, none a known magnet or with a U, 83 quadrupole couplings lay typically 10% from the measured ones, but small ones can be far off, and in four salts with nearly degenerate d orbitals Fe's Mössbauer splittings were mostly 1.6 to 3 times too large."}, "notes": ["The gradients are for atoms at rest. Vzz is the tensor's principal value of largest size. A coupling is the size of eQVzz/h, for the isotope's tabulated quadrupole moment Q (Stone, IAEA, INDC(NDS)-0833, 2021). A site's number counts its element's sites in the structure's order.", "Spin–orbit coupling is left out, which can move the gradients at and beside Np. In our tests it moved some heavy elements' by next to nothing, and Bi's in Bi₂Se₃ by over half.", "The gradients are those of the magnetic state, whose order, uneven filling of the orbitals or slight distortion can give a site a gradient or an asymmetry that the structure's symmetry forbids. Where it makes a site's atoms differ, the largest is given. An NQR line leaves out the hyperfine field of that order, which would split it.", "The remaining notes are on the crystal's structure and ground state.", "The ground state's moments on neptunium are the spins alone, without the orbital moments that spin–orbit coupling brings. The real moments on neptunium, and their order, may be quite different, or they may vanish.", "The ground state's band edges weren't searched for again with spin–orbit coupling, so its gap with that may be too wide. The ground state's two gaps alone don't show whether spin–orbit coupling has inverted the bands.", "With spin–orbit coupling a gap in r²SCAN+U is usually too narrow, unless the bands are inverted, so it needn't be nearer the real one than the gap without.", "r²SCAN+U can choose the wrong magnetic order, or give one to a crystal that really has none."], "caution": "The crystal's structure or ground state is in some doubt; see the notes after the results.", "values": {"sites": {"Cs1": {"Vzz_1e21_V_per_m2": 0.22, "asymmetry": 0.0, "isotope": "133Cs", "quadrupole_coupling_size_MHz": 0.018, "highest_NQR_line_MHz": 0.004}, "Cs2": {"Vzz_1e21_V_per_m2": -3.46, "asymmetry": 0.0, "isotope": "133Cs", "quadrupole_coupling_size_MHz": 0.287, "highest_NQR_line_MHz": 0.061}, "Np1": {"Vzz_1e21_V_per_m2": null}, "Np2": {"Vzz_1e21_V_per_m2": null}, "O1": {"Vzz_1e21_V_per_m2": -2.3, "asymmetry": 0.31, "Vzz_axis": "at right angles to c", "isotope": "17O", "quadrupole_coupling_size_MHz": 1.43, "highest_NQR_line_MHz": 0.42}, "O2": {"Vzz_1e21_V_per_m2": 4.68, "asymmetry": 0.0, "Vzz_axis": "along c (towards a neighbouring Np)", "isotope": "17O", "quadrupole_coupling_size_MHz": 2.9, "highest_NQR_line_MHz": 0.869}, "O3": {"Vzz_1e21_V_per_m2": 3.89, "asymmetry": 0.0, "Vzz_axis": "along c (towards a neighbouring Np)", "isotope": "17O", "quadrupole_coupling_size_MHz": 2.41, "highest_NQR_line_MHz": 0.723}, "O4": {"Vzz_1e21_V_per_m2": 4.27, "asymmetry": 0.79, "Vzz_axis": "at right angles to c (towards a neighbouring Np)", "isotope": "17O", "quadrupole_coupling_size_MHz": 2.64, "highest_NQR_line_MHz": 0.723}}}, "structure": {"cell": {"a": 4.386, "c": 32.835}, "sites": [["Cs", "4e", 0, 0, 0.2934], ["Cs", "4e", 0, 0, 0.432], ["Np", "2a", 0, 0, 0], ["Np", "4e", 0, 0, 0.136], ["O", "4c", 0, 0.5, 0], ["O", "4e", 0, 0, 0.077], ["O", "4e", 0, 0, 0.1937], ["O", "8g", 0, 0.5, 0.1376]], "relaxed_in": "r²SCAN+U (U = 1 eV on Np)", "starting_structure": "a guess, made by putting other elements into a known structure and scaling its cell"}, "ground_state": {"method": "r²SCAN+U", "program": "dft", "energy_above_hull_meV_per_atom": 70, "magnetic_order": "antiferromagnetic"}, "notes_on_the_results": {"notes": ["In 10²¹ V/m², Vzz comes out as +71.0 (asymmetry 0.00) at Np1 and +30.5 (asymmetry 0.00) at Np2. That isn't given as a value, since the f shell may be partly filled, and this calculation can't be relied on for which of its orbitals are filled.", "By Löwdin's projections, O2's p orbital along the axis of Vzz holds 1.46 electrons, and the two across it 1.60 each on average; O3's p orbital along the axis of Vzz holds 1.46 electrons, and the two across it 1.59 each on average; O4's p orbital along the axis of Vzz holds 1.48 electrons, and the two across it 1.63 each on average. These counts move charge from anions to cations, so they compare only between sites with like neighbours, and to about 0.03 electron. In our tests an imbalance of under 0.2 electron followed the gradient poorly.", "The remaining notes are on the crystal's structure and ground state.", "The electrons with a U may settle in several states, and this is the lowest that a search found in this cell."]}, "run_times": {"this_property": ["r²SCAN+U single point with electric field gradients (34 atoms, 72 k-points, spin-polarised): 2.4 min on 16 vCPUs (Intel Xeon).", "r²SCAN+U single point (34 atoms, 72 k-points, spin-polarised): 2.1 min on 16 vCPUs (Intel Xeon).", "Together these used 71 vCPU-minutes."]}}